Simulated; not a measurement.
{"formula": "Ca2LaMoO6", "space_group": "P2_1/c", "property": "phonon spectrum", "method": {"name": "harmonic phonons by finite displacements in r²SCAN+U", "program": "Our DFT code for the forces and phonopy 4.13 for the interpolation, with our own scripts for the force constants and sums", "known_error": "In our tests of r²SCAN, 11 of 136 crystals with a measured structure had an imaginary mode, and in 7 crystals whose lowest mode was at 20i to 73i cm⁻¹, VASP's lay within 9 cm⁻¹ of it."}, "notes": ["The force constants are from frozen waves at 8 distinct wavevectors, on a superlattice that is at least 11 Å across.", "The LO–TO splitting is from Born charges and ε∞ found by perturbation theory in our DFT code with PBEsol+U, on the crystal as relaxed in PBEsol+U, with a U of 4.38 eV on Mo, so the longitudinal modes and the highest frequency are less sure than the rest.", "The zone's boundary is listed only where a wave doubles the cell.", "The dispersion's lines are in the reciprocal axes of the conventional cell, and run from Γ up to the wave that doubles the primitive cell. A point with * is interpolated, which is least sure for the lowest branches, and can make a real mode imaginary. At ζ = 0 the longitudinal modes have their shift for that direction.", "A negative frequency is an imaginary one.", "Wavevectors q are in the reciprocal axes of the conventional cell.", "The remaining notes are on the crystal's structure and ground state.", "The gap in r²SCAN+U may be too narrow, but a U on Mo or W can also open a gap in a crystal that is really a metal.", "r²SCAN+U can choose the wrong magnetic order, or give one to a crystal that really has none.", "A U can give moments to a compound with one d electron that really has none, as it does the metal SrVO₃, and VO₂, whose ions really pair."], "caution": "Some of these results are doubtful; see the notes after them.", "structure": {"cell": {"a": 5.608, "b": 5.981, "c": 9.964, "beta": 124.37}, "sites": [["Ca", "4e", 0.2283, 0.0523, 0.7379], ["La", "2a", 0, 0, 0], ["Mo", "2d", 0.5, 0, 0.5], ["O", "4e", 0.1694, 0.1598, 0.4566], ["O", "4e", 0.2492, 0.7197, 0.4149], ["O", "4e", 0.3999, 0.0769, 0.2755]], "relaxed_in": "r²SCAN+U (U = 2.7 eV on Mo)", "starting_structure": "a guess, made by putting other elements into a known structure and scaling its cell"}, "values": {"has_imaginary_modes": true, "most_imaginary_frequency_cm-1": -70, "most_imaginary_at": "q = (1/2, 0, 0)", "highest_frequency_cm-1": 750, "optical_frequencies_at_gamma_cm-1": [-31, 50, 80, 93, 101, 102, 116, 133, 135, 144, 152, 153, 162, 170, 170, 187, 188, 192, 211, 218, 219, 239, 250, 255, 258, 260, 270, 275, 278, 293, 299, 304, 319, 340, 347, 351, 360, 370, 393, 396, 410, 412, 413, 415, 427, 441, 452, 454, 476, 484, 495, 503, 518, 530, 610, 737, 743], "frequencies_at_zone_boundary_cm-1": {"q = (1/2, 0, 0)": [-70, -7, 62, 73, 93, 96, 99, 104, 110, 121, 128, 141, 143, 145, 151, 154, 165, 169, 197, 203, 211, 227, 231, 234, 238, 242, 246, 253, 262, 276, 279, 287, 294, 310, 318, 319, 333, 347, 357, 370, 370, 381, 382, 385, 412, 421, 431, 443, 469, 471, 479, 480, 492, 492, 493, 513, 689, 698, 732, 735], "q = (0, 1/2, 1/2)": [-14, -14, 81, 81, 83, 83, 102, 102, 104, 104, 138, 138, 143, 143, 170, 170, 173, 173, 195, 195, 217, 217, 220, 220, 240, 240, 251, 251, 264, 264, 272, 272, 319, 319, 328, 328, 349, 349, 360, 360, 370, 370, 396, 396, 425, 425, 431, 431, 454, 454, 479, 479, 506, 506, 512, 512, 681, 681, 728, 728], "q = (1/2, 1/2, 1/2)": [33, 33, 60, 60, 98, 98, 102, 102, 114, 114, 124, 124, 149, 149, 160, 160, 178, 178, 180, 180, 193, 193, 218, 218, 230, 230, 231, 231, 266, 266, 294, 294, 299, 299, 323, 323, 353, 353, 366, 366, 379, 379, 390, 390, 410, 410, 425, 425, 448, 448, 476, 476, 511, 511, 556, 556, 616, 616, 748, 748], "q = (1/2, 1/2, 0)": [33, 33, 74, 74, 95, 95, 99, 99, 114, 114, 128, 128, 139, 139, 156, 156, 175, 175, 188, 188, 190, 190, 221, 221, 244, 244, 245, 245, 263, 263, 282, 282, 319, 319, 330, 330, 345, 345, 359, 359, 376, 376, 383, 383, 408, 408, 432, 432, 459, 459, 475, 475, 508, 508, 553, 553, 621, 621, 748, 748], "q = (0, 1/2, 0)": [35, 35, 59, 59, 93, 93, 108, 108, 120, 120, 127, 127, 136, 136, 167, 167, 172, 172, 192, 192, 200, 200, 220, 220, 242, 242, 253, 253, 264, 264, 274, 274, 318, 318, 324, 324, 357, 357, 358, 358, 377, 377, 394, 394, 419, 419, 437, 437, 454, 454, 482, 482, 497, 497, 517, 517, 677, 677, 729, 729], "q = (1/2, 0, 1/2)": [39, 39, 53, 53, 73, 73, 96, 96, 119, 119, 128, 128, 155, 155, 165, 165, 170, 170, 191, 191, 214, 214, 225, 225, 236, 236, 254, 254, 268, 268, 288, 288, 301, 301, 318, 318, 334, 334, 370, 370, 373, 373, 386, 386, 412, 412, 439, 439, 467, 467, 474, 474, 487, 487, 516, 516, 691, 691, 736, 736], "q = (0, 0, 1/2)": [47, 47, 60, 60, 77, 77, 94, 94, 112, 112, 134, 134, 140, 140, 156, 156, 181, 181, 184, 184, 202, 202, 226, 226, 243, 243, 249, 249, 271, 271, 279, 279, 298, 298, 320, 320, 344, 344, 364, 364, 396, 396, 402, 402, 423, 423, 429, 429, 448, 448, 477, 477, 495, 495, 519, 519, 631, 631, 740, 740]}, "dispersion_cm-1": {"(ζ, 0, 0)": {"ζ = 0": [-30, 0, 0, 0, 50, 80, 93, 101, 103, 123, 133, 135, 144, 152, 155, 164, 170, 187, 188, 192, 205, 211, 218, 219, 239, 254, 255, 258, 260, 275, 278, 278, 293, 303, 304, 332, 340, 351, 360, 370, 393, 395, 410, 410, 412, 415, 425, 427, 444, 454, 463, 476, 484, 495, 503, 530, 610, 689, 737, 743], "ζ = 1/4*": [-56, 49, 50, 69, 76, 86, 96, 101, 115, 117, 128, 137, 144, 147, 161, 161, 165, 174, 190, 193, 200, 208, 223, 230, 239, 245, 252, 259, 269, 278, 284, 285, 296, 306, 313, 327, 336, 336, 361, 366, 383, 386, 393, 394, 414, 418, 438, 440, 451, 459, 470, 473, 489, 493, 499, 533, 648, 693, 735, 741], "ζ = 1/2": [-70, -7, 62, 73, 93, 96, 99, 104, 110, 121, 128, 141, 143, 145, 151, 154, 165, 169, 197, 203, 211, 227, 231, 234, 238, 242, 246, 253, 262, 276, 279, 287, 294, 310, 318, 319, 333, 347, 357, 370, 370, 381, 382, 385, 412, 421, 431, 443, 469, 471, 479, 480, 492, 492, 493, 513, 689, 698, 732, 735]}, "(0, ζ, 0)": {"ζ = 0": [-31, 0, 0, 0, 59, 92, 97, 101, 102, 116, 133, 138, 144, 153, 153, 162, 170, 177, 188, 192, 200, 211, 219, 221, 244, 250, 255, 258, 260, 270, 275, 293, 294, 299, 306, 319, 347, 351, 360, 370, 378, 395, 411, 411, 413, 413, 415, 441, 452, 454, 463, 484, 495, 503, 516, 518, 610, 672, 737, 743], "ζ = 1/4*": [37, 42, 49, 68, 70, 83, 91, 108, 113, 116, 127, 138, 140, 144, 159, 164, 171, 172, 175, 199, 200, 207, 222, 227, 240, 241, 256, 259, 264, 265, 275, 280, 308, 310, 318, 328, 336, 355, 359, 375, 377, 383, 402, 403, 414, 421, 423, 435, 456, 461, 463, 485, 492, 508, 511, 521, 633, 680, 735, 738], "ζ = 1/2": [35, 35, 59, 59, 93, 93, 108, 108, 120, 120, 127, 127, 136, 136, 167, 167, 172, 172, 192, 192, 200, 200, 220, 220, 242, 242, 253, 253, 264, 264, 274, 274, 318, 318, 324, 324, 357, 357, 358, 358, 377, 377, 394, 394, 419, 419, 437, 437, 454, 454, 482, 482, 497, 497, 517, 517, 677, 677, 729, 729]}, "(0, 0, ζ)": {"ζ = 0": [0, 0, 0, 50, 62, 80, 93, 101, 105, 126, 133, 135, 144, 152, 161, 169, 170, 187, 188, 192, 194, 211, 218, 219, 239, 250, 255, 258, 260, 275, 278, 280, 293, 304, 307, 331, 340, 347, 360, 370, 389, 393, 395, 411, 412, 415, 420, 427, 451, 454, 476, 484, 495, 503, 513, 530, 610, 626, 737, 743], "ζ = 1/4*": [30, 32, 50, 60, 63, 84, 88, 94, 103, 128, 132, 136, 141, 148, 157, 168, 172, 173, 189, 197, 199, 205, 213, 233, 240, 241, 253, 256, 266, 274, 279, 284, 284, 307, 310, 328, 341, 346, 361, 368, 393, 395, 397, 407, 417, 420, 422, 432, 449, 450, 474, 487, 490, 501, 515, 525, 620, 630, 738, 742], "ζ = 1/2": [47, 47, 60, 60, 77, 77, 94, 94, 112, 112, 134, 134, 140, 140, 156, 156, 181, 181, 184, 184, 202, 202, 226, 226, 243, 243, 249, 249, 271, 271, 279, 279, 298, 298, 320, 320, 344, 344, 364, 364, 396, 396, 402, 402, 423, 423, 429, 429, 448, 448, 477, 477, 495, 495, 519, 519, 631, 631, 740, 740]}}, "density_of_states": {"bin_width_cm-1": 40, "percent_of_modes": [2, 5, 8, 10, 8, 8, 9, 7, 6, 9, 7, 6, 5, 2, 0, 1, 1, 1, 3], "percent_imaginary": 0.8}, "mean_frequency_cm-1": null, "zero_point_energy_meV_per_atom": null, "vibrational_entropy_J_per_K_mol_atoms": null, "isochoric_heat_capacity_J_per_K_mol_atoms": null}, "ground_state": {"method": "r²SCAN+U", "program": "our DFT code", "energy_above_hull_meV_per_atom": 85, "magnetic_order": "ferromagnetic", "kind_of_order_is_decided_in_this_method": false}, "notes_on_the_results": {"notes": ["There are imaginary modes at 3 of the 8 wavevectors that were calculated. The lowest calculated mode is 70i cm⁻¹ at q = (1/2, 0, 0). It has 51% of its kinetic energy on La, 39% on O and 11% on Ca. O moves furthest. So the crystal would distort at 0 K, unless zero-point motion prevents it. Heat can make such a structure stable, which harmonic phonons can't show.", "The optical frequencies at Γ are without the shift of the longitudinal modes, which takes none above the highest.", "The sums over the modes don't count as values, since they need every mode to be real. With every imaginary mode, which is 0.8% of all, taken as a real one of the same size, the sums over the zone give a mean frequency of 299 cm⁻¹, a zero-point energy of 55.6 meV per atom, and at 298 K an entropy of 23.5 and a heat capacity of 20.5 J/(K·mol of atoms). The lowest gap in the spectrum runs from 556 to 610 cm⁻¹.", "The forces are those of its calculated ferromagnetic order at 0 K.", "The remaining notes are on the crystal's structure and ground state.", "The crystal's relaxation moved far from the starting structure.", "The magnetic order is undecided, since the lowest states are too close to rank with confidence.", "The gap depends on the order: in r²SCAN+U and on the same k-points, another state, with opposed spins and no net moment, has a gap that is 0.37 eV wider."]}, "run_times": {"this_property": ["Our DFT code, r²SCAN+U single point, 145 runs (spin-polarised): from 31 s (20 atoms, 192 k-points) to 5.2 min (40 atoms, 96 k-points) on 16 vCPUs (AMD EPYC), summing to 6.7 h.", "Our DFT code, PBEsol+U single point, 4 runs (20 atoms, spin-polarised): from 16 s to 33 s (both of those: 36 k-points) on 4 vCPUs (AMD EPYC), summing to 84 s.", "Our DFT code, PBEsol+U single point, 2 runs (20 atoms, spin-polarised): 22 s (150 k-points) and 28 s (192 k-points) on 16 vCPUs (AMD EPYC).", "Our DFT code, PBEsol+U search for the lowest filling of the orbitals, 2 runs (20 atoms, 12 k-points, spin-polarised, light settings): 22 s to 4.4 min each on 4 vCPUs (AMD EPYC).", "Our DFT code, PBEsol+U relaxation (20 atoms, 72 k-points, spin-polarised, 6 steps): 23 s on 16 vCPUs (AMD EPYC).", "Our DFT code, PBEsol+U single point with band energies, 3 runs (20 atoms, 150 k-points, spin-polarised): from 10 s (bands at 10 k-points) to 35 s (bands at 162 k-points) on 16 vCPUs (AMD EPYC), summing to 68 s.", "Our DFT code, PBEsol+U DFPT permittivity and Born charges with their ground state (20 atoms, 90 k-points, further k-points of its own for the field's response, spin-polarised): 1.8 min on 16 vCPUs (AMD EPYC).", "phonopy, phonon spectrum and thermal properties from given force constants (20 atoms): 7 s on 4 vCPUs (AMD EPYC).", "phonopy, phonon density of states from given force constants (20 atoms): 4 s on 4 vCPUs (AMD EPYC).", "phonopy, phonon dispersion from given force constants (20 atoms): 2 s on 4 vCPUs (AMD EPYC).", "Together these used 108 vCPU-hours."]}}